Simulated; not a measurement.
{"title": "Ligand's substitution by a radical, on hydroxylated monoclinic HfO₂(-111), with 2.3 terminal OH and 2.3 bridging OH per nm²: first HfCp(NMe₂)₃ binds at O–H and loses NMe₂ as HNMe₂; and in this step the radical O replaces the grafted group's NMe₂, which leaves as a radical", "sort": "ligand's substitution by a radical", "process": "Steps of this sort occur in a plasma's half-cycle of atomic layer deposition. These molecules and this surface are one of many combinations that were calculated for comparison, and need not be a working process.", "equation": "O–Hf(C₅H₅)(NMe₂)₂* + O → O–HfO(C₅H₅)(NMe₂)* + NMe₂", "notation": "A star marks what is bound to the surface. The atoms before a grafted atom count the surface's hydrogens that its ligands have taken, and it may be bonded to more. Cp is cyclopentadienyl and NMe₂ is dimethylamido.", "surface": "hydroxylated monoclinic HfO₂(-111), with 2.3 terminal OH and 2.3 bridging OH per nm², carrying the product of O–H* + HfCp(NMe₂)₃ → O–Hf(C₅H₅)(NMe₂)₂* + HNMe₂. Its Hf atom is bonded to two O of the face's own", "molecules": ["HfCp(NMe₂)₃, (cyclopentadienyl)tris(dimethylamido)hafnium", "O, oxygen atom"], "series": [{"series": "on several surfaces: first HfCp(NMe₂)₃ binds at X–H and loses NMe₂ as HNMe₂; and in this step the radical O replaces the grafted group's NMe₂, which leaves as a radical", "what_changes": "the surface", "here": "hydroxylated monoclinic HfO₂(-111), with 2.3 terminal OH and 2.3 bridging OH per nm²"}, {"series": "on hydroxylated monoclinic HfO₂(-111), with 2.3 terminal OH and 2.3 bridging OH per nm²: first a precursor of Hf binds at O–H and loses NMe₂ as HNMe₂; and in this step the radical O replaces the grafted group's NMe₂, which leaves as a radical", "what_changes": "the rest of the precursor", "here": "HfCp(NMe₂)₃"}, {"series": "on hydroxylated monoclinic HfO₂(-111), with 2.3 terminal OH and 2.3 bridging OH per nm²: first HfCp(NMe₂)₃ binds at O–H and loses NMe₂ as HNMe₂; and in this step the radical R replaces the grafted group's NMe₂, which leaves as a radical", "what_changes": "the radical R", "here": "O"}], "method": {"slab": "The slab was cut from the bulk crystal, with 3 trilayers, of which the lowest is held. Water was split on it, at places that were sought with the learned potential PET-MAD and ranked in r²SCAN+rVV10. Its back has the same ending, which is held too. The cell has r²SCAN+rVV10's own lattice constants. A terminal OH can lean over to bridge two Hf at almost no change of energy, so an adsorbate can move it. On the like face of ZrO₂ every OH is bridging. For this record DFT relaxed all but the 45 held atoms of the slab's 154 (Hf₃₇C₉H₂₈N₂O₇₈), in a periodic cell of 11.87 by 12.09 Å at 114° (1.31 nm²) that is 27.5 Å high.", "dft": "Plane-wave PAW DFT in our DFT code, with a cutoff of 540 eV (around which the plane waves fade out), the Γ point alone, Gaussian smearing of 0.01 eV and a dipole correction. Each gas is one molecule in a box, at the same cutoff. Structures were converged on r²SCAN+rVV10's own forces, to 0.03 eV/Å unless a doubt says otherwise, by our optimiser, in which a learned potential only chooses the next point. Each energy is then a single point with a search for lower electronic states, magnetic ones included. The values in HSE06-D3(BJ), rev-vdW-DF2, RPBE and ωB97M-V are such single points on r²SCAN+rVV10's structures, and not those methods' own minima or saddles. RPBE has no dispersion term, so can put a state that dispersion binds, as it does a large adsorbed molecule, far too high.", "search": "Paths were searched with the potential PET-MAD (PET-MAD-S 1.6, learned from r²SCAN without spin), with D3(BJ) added. From 2 choices of reacting atoms it relaxed 160 poses with the bonds half made, tried to climb from 0 of them to saddles, and drove the bonds from 52 other starts, and found 0 paths. A path, or another reaction altogether, may exist.", "zero_point_terms": "They are harmonic, from the vibrations of 12 atoms at and around the reacting bonds, with all the others held. Each is for r²SCAN+rVV10's own states, and needn't suit a method whose value is between others.", "warnings": "The optimiser's points go through the program's interface for dynamics, which can warn of a trajectory's energy whenever the search jumps to an unrelated structure. A real change of electronic state at a given structure shows against its single point, and is then listed as a doubt."}, "known_errors": ["This sort of step hasn't been checked against measurements. Where 17 of our saddles' energies from the gas were set against experiments, mostly for small molecules on silicon and metals, r²SCAN+rVV10 was off by 0.38 eV on average (70% of their mean size), and too low in 16. On the same structures the error was 0.30 eV (55%) in rev-vdW-DF2, 0.28 eV (51%) in RPBE.", "In 97 random steps of this kind, searched with one potential, a second search with twice the tries found a path more than 0.1 eV lower, or one with no barrier, in 16, where barriers averaged 0.9 eV. Three slower ones hadn't ended, and neither search can find a mechanism that wasn't among its routes.", "On our structures, mostly of non-metals, VASP's single points repeated 133 of r²SCAN+rVV10's barriers to 0.008 eV on average (1% of their mean size), and 159 reaction energies to 0.012 eV (1%). A finer k-mesh moved such values by under 0.01 eV on average (under 1%), and by 0.17 eV at most.", "Energies are electronic ones, extrapolated to no smearing, with no zero-point, thermal or entropy terms and no spin–orbit coupling. They hold for this slab and coverage, and the slab's size wasn't varied for this case."], "doubts": ["Some of these results are doubtful; see the notes after them."], "reacting_bonds": {"where_the_product's_search_began": "at the grafted Hf", "bonds_to_form": ["Hf126–O155"], "bonds_to_break": ["Hf126–N147"]}, "outcome": "No path for this step was found, so the barrier is unknown. One search ended thus: “The search with the potential found no path.” The product is the lowest that a separate search with the potential found, relaxed by DFT.", "values": [{"quantity": "barrier", "definition": "No path was found.", "eV": null}, {"quantity": "reaction energy, with further reactions", "definition": "The energy of the products apart less that of the reactants apart. It's negative where the step releases energy. It isn't that of the equation as written, since other bonds have changed too (in the surface after the step, Hf100–N138 parted).", "eV": {"r²SCAN+rVV10": -2.64, "HSE06-D3(BJ)": -2.21, "rev-vdW-DF2": -2.86, "RPBE": -3.89, "ωB97M-V": -1.9}, "agreement": "The slab's 4 methods with dispersion agree on the sign, and span 0.96 eV, or 36% of r²SCAN+rVV10's value. RPBE, without dispersion, has the same sign as r²SCAN+rVV10.", "zero_point_term_to_add_eV": {"r²SCAN+rVV10": -0.09}}], "states": {"about": "All of these are r²SCAN+rVV10's, unless a key names another method. An atom's number is its place in the cell, and a bonded neighbour is any atom within about 1.3 times the sum of the covalent radii, which at a saddle can be a mere contact. Atoms' moments are Hirshfeld's. A slab's gap and edges are those of the whole thin slab at its k-points, surface states and underside included, so they aren't the material's own. Where a molecule has no bound empty level, its LUMO is a state of its box. The dipole is the whole cell's, and is positive where its positive end is on top.", "in_order": [{"state": "the surface before the step", "is": "a minimum", "lengths_Å": {"Hf126–N147": 2.24}, "bonded_neighbours_Å": {"Hf126": "O121 1.94, O109 2.20, N138 2.21, N147 2.24, C131 2.56, C127 2.57, C130 2.58, C129 2.59, C128 2.61, C137 2.73", "N147": "C146 1.48, C148 1.48, Hf126 2.24, Hf107 2.44"}, "bader_charges_e": {"Hf126": 2.44, "N147": -1.26}, "gap_eV": {"r²SCAN+rVV10": 4.08, "HSE06-D3(BJ)": 5.04}, "band_edges_from_the_vacuum_eV": {"r²SCAN+rVV10": {"highest_filled": -5.77, "lowest_empty": -1.7}, "HSE06-D3(BJ)": {"highest_filled": -6.34, "lowest_empty": -1.3}}, "dipole_e_Å": 0.38}, {"state": "the arriving gas", "is": "an atom of O", "bonded_neighbours_Å": {"O155": "none"}, "bader_charges_e": {"O155": 0.0}, "moments_muB": {"molecule": 2.0, "O155": 2.0}}, {"state": "the surface after the step", "is": "a minimum", "lengths_Å": {"Hf126–O155": 1.92}, "bonded_neighbours_Å": {"Hf126": "O155 1.92, O121 1.97, O109 2.17, N138 2.25, C127 2.56, C131 2.58, C128 2.59, C129 2.60, C130 2.60", "O155": "Hf126 1.92, Hf107 1.99"}, "bader_charges_e": {"Hf126": 2.48, "O155": -1.24}, "moments_muB": {"cell": 1.0, "N138": 0.57}, "gap_eV": {"r²SCAN+rVV10": 1.35, "HSE06-D3(BJ)": 2.08}, "band_edges_from_the_vacuum_eV": {"r²SCAN+rVV10": {"highest_filled": -5.77, "lowest_empty": -4.41}, "HSE06-D3(BJ)": {"highest_filled": -6.24, "lowest_empty": -4.16}}, "dipole_e_Å": 0.47, "other_bonds_since_the_reactants": "Hf107–O155 formed, and Hf100–N138 parted"}, {"state": "the leaving gas", "is": "a molecule of C₂H₆N", "bonded_neighbours_Å": {"N147": "C146 1.43, C148 1.43"}, "bader_charges_e": {"N147": -0.78}, "moments_muB": {"molecule": 1.0, "N147": 0.74}, "homo_lumo_gap_eV": {"r²SCAN+rVV10": 3.26, "HSE06-D3(BJ)": 4.39}}]}, "structures": {"about": "Positions in Å of the reacting groups and the atoms that hold them, with the vacuum along +z. The slab is periodic in its plane, so two bonded atoms may be printed a cell apart. The minima and saddles are r²SCAN+rVV10's.", "the surface before the step": "Hf107 -0.63 10.90 15.24; Hf126 -2.18 8.73 17.70; C146 -0.15 11.18 18.41; N147 -1.31 10.80 17.58; C148 -2.38 11.76 17.93; H149 0.61 10.40 18.41; H150 0.32 12.09 18.04; H151 -0.46 11.36 19.44; H152 -2.08 12.78 17.69; H153 -2.60 11.72 19.00; H154 -3.31 11.56 17.39", "the surface after the step": "Hf107 -0.62 10.91 15.27; Hf126 -2.07 9.06 17.62; O155 -1.30 10.75 17.13"}, "notes_on_the_results": {"doubts": ["By the surface after the step, Hf100–N138 parted too. The equation doesn't show that, and the energies include it."]}, "run_times": ["search for the lowest product with the learned potential PET-MAD and D3(BJ), 2 runs (155 to 164 atoms): 665 to 758 s each on 16 vCPUs (AMD EPYC).", "first guesses at the step's saddles with the learned potential PET-MAD and D3(BJ) (164 atoms): 849 s on 16 vCPUs (AMD EPYC).", "relaxations with a learned potential, and not DFT (154 atoms): 60 s on one shared H100.", "checks of the proposed structures with the learned potential PET-MAD and D3(BJ) (164 atoms): 59 s on 8 vCPUs (Intel Xeon).", "r²SCAN+rVV10 relaxation in our DFT code, with the learned potential PET-MAD choosing the steps, 7 runs (126 to 154 atoms): 44 to 465 s each on 16 vCPUs (AMD EPYC).", "r²SCAN+rVV10 single point in our DFT code, with a search for lower electronic states, 7 runs (126 to 154 atoms): 99 to 169 s each on 16 vCPUs (AMD EPYC).", "r²SCAN+rVV10 relaxation of a molecule in our DFT code, with the learned potential PET-MAD choosing the steps (38 atoms): 103 s on 16 vCPUs (AMD EPYC).", "r²SCAN+rVV10 single point of a molecule in our DFT code, with a search for lower electronic states (38 atoms): 48 s on 16 vCPUs (AMD EPYC).", "search for the step's paths with the learned potential PET-MAD and D3(BJ) (155 atoms): 22,655 s on 16 vCPUs (AMD EPYC).", "r²SCAN+rVV10 relaxation of a molecule in our DFT code, with the learned potential PET-MAD choosing the steps, 2 runs (1 to 9 atoms): 26 to 94 s each on 8 vCPUs (AMD EPYC).", "r²SCAN+rVV10 single point of a molecule in our DFT code, with a search for lower electronic states, 2 runs (1 to 9 atoms): 25 to 32 s each on 8 vCPUs (AMD EPYC).", "rev-vdW-DF2 single point of a molecule in our DFT code, with a search for lower electronic states, 2 runs (1 to 9 atoms): 21 to 30 s each on 8 vCPUs (AMD EPYC, AMD EPYC 9755).", "RPBE single point of a molecule in our DFT code, with a search for lower electronic states, 2 runs (1 to 9 atoms): 10 to 17 s each on 8 vCPUs (AMD EPYC, AMD EPYC 9755).", "HSE06-D3(BJ) single point of a molecule in our DFT code, with a search for lower electronic states, 2 runs (1 to 9 atoms): 10 to 31 s each on 8 vCPUs (AMD EPYC, AMD EPYC 9755).", "ωB97M-V single point of a molecule in our DFT code, with a search for lower electronic states, 2 runs (1 to 9 atoms): 20 to 89 s each on 8 vCPUs (AMD EPYC, AMD EPYC 9755).", "rev-vdW-DF2 single point in our DFT code, with a search for lower electronic states, 2 runs (146 to 154 atoms): 103 to 349 s each on 16 vCPUs (AMD EPYC, Intel Xeon).", "RPBE single point in our DFT code, with a search for lower electronic states, 2 runs (146 to 154 atoms): 67 to 433 s each on 16 vCPUs (AMD EPYC, Intel Xeon).", "HSE06-D3(BJ) single point in our DFT code, with a search for lower electronic states (154 atoms): 21 s on one H200.", "ωB97M-V single point in our DFT code, with a search for lower electronic states (154 atoms): 45 s on one H200.", "HSE06-D3(BJ) single point in our DFT code, with a search for lower electronic states (146 atoms): 19 s on one H100.", "ωB97M-V single point in our DFT code, with a search for lower electronic states (146 atoms): 55 s on one H100.", "r²SCAN+rVV10 force constants by finite differences in our DFT code, 2 runs (146 to 154 atoms): 883 to 1,130 s each on 16 vCPUs (AMD EPYC, Intel Xeon).", "r²SCAN+rVV10 force constants by finite differences in our DFT code, 2 runs (1 to 9 atoms): 32 to 459 s each on 8 vCPUs (AMD EPYC, AMD EPYC 9755).", "r²SCAN+rVV10 search for saddles and their ends in our DFT code, with the learned potential PET-MAD choosing the steps (155 atoms): 26,523 s on 16 vCPUs (AMD EPYC)."]}